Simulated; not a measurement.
{"formula": "Li2AgBr3", "space_group": "Imm2", "property": "spin–orbit splittings at the band edges", "method": {"name": "r²SCAN with spin–orbit coupling", "program": "dft", "known_error": "In our tests on 11 semiconductors with no atom heavier than tellurium, r²SCAN's split-off energies were typically 5% under the measured ones (in Carrier and Wei, arXiv:cond-mat/0403409), while its gaps are usually too narrow, and its spin splittings have had only one test against measurement (Sakano et al., arXiv:1205.3005)."}, "notes": ["The bands, and so the gap, were made self-consistent with spin–orbit coupling, with no atom moved.", "The remaining notes are on the crystal's structure and ground state.", "r²SCAN+rVV10 puts Cu's and Ag's filled d levels too high, so such a compound's gap is typically 1 to 2 eV too narrow, and can close."], "structure": {"cell": {"a": 4.166, "b": 12.564, "c": 5.942}, "sites": [["Li", "4d", 0, 0.3314, 0], ["Ag", "2a", 0, 0, 0.0125], ["Br", "2b", 0, 0.5, 0.2227], ["Br", "4d", 0, 0.1765, 0.2655]], "relaxed_in": "r²SCAN+rVV10", "starting_structure": "a calculated one from the Alexandria database"}, "values": {"r²SCAN_gap_without_the_coupling_eV": 3.37, "r²SCAN_gap_with_the_coupling_eV": 3.33, "valence_top_at": "Γ", "conduction_bottom_at": "Γ", "valence_spin_splitting_meV": 0, "valence_spin_splitting_coefficient_α_eV_Å": "under 0.05", "conduction_spin_splitting_meV": 0, "conduction_spin_splitting_coefficient_α_eV_Å": "under 0.05"}, "ground_state": {"method": "r²SCAN+rVV10", "program": "dft", "energy_above_hull_meV_per_atom": 35, "magnetic_order": "none"}, "notes_on_the_results": {"notes": ["Without the coupling, neither edge is a threefold level that lies clear of the other bands, so no split-off energy is given.", "Spins at the valence edge: the band's two branches lie within 1 meV of each other. Near Γ they have no splitting that is linear in k, or one with a coefficient under 0.05 eV Å. The fit gives about 0.036, which is too small to be resolved here.", "Spins at the conduction edge: the band's two branches lie within 1 meV of each other. Near Γ they have no splitting that is linear in k, or one with a coefficient under 0.05 eV Å. The fit gives about 0.027, which is too small to be resolved here."]}, "run_times": {"this_property": ["r²SCAN single point, 2 runs (6 atoms): 6 s (64 k-points) and 11 s (243 k-points) on 4 vCPUs (AMD EPYC).", "r²SCAN single point with band energies, 2 runs (6 atoms, 64 k-points): 4 s (bands at 8 k-points) and 12 s (bands at 79 k-points) on 4 vCPUs (AMD EPYC).", "r²SCAN+SOC single point with band energies (6 atoms, 64 k-points, with a search for the band edges over many further k-points): 9 s on 16 vCPUs (AMD EPYC).", "Together these used 4.6 vCPU-minutes."]}}